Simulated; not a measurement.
{"formula": "Rb2Cd2Po2S", "space_group": "C2/m", "property": "electric field gradients and quadrupole couplings", "method": {"name": "r²SCAN+rVV10", "program": "dft", "known_error": "In our tests on 74 crystals, 83 quadrupole couplings of various elements lay typically 10% from the measured ones, and within 25% four times in five, though small ones can be far off."}, "notes": ["The gradients are for atoms at rest. Vzz is the tensor's principal value of largest size. A coupling is the size of eQVzz/h, for the isotope's tabulated quadrupole moment Q (Stone, IAEA, INDC(NDS)-0833, 2021).", "Spin–orbit coupling is left out, which can move the gradients at and beside Po. In our tests it moved some heavy elements' by next to nothing, and Bi's in Bi₂Se₃ by over half.", "We haven't compared a gradient at Po with measurement, so the known error doesn't cover it.", "The remaining notes are on the crystal's structure and ground state.", "Nearly all the compounds of Po from which the hull is built are copies of like elements' compounds, so a missing competing phase is likelier than usual.", "Without spin–orbit coupling, the gap in r²SCAN+rVV10 of a compound of Pb, Bi or Po can be far wider than the real one, as it is in PbTe and Bi₂Te₃.", "With spin–orbit coupling a gap in r²SCAN+rVV10 is usually too narrow, so it needn't be nearer the real one than the gap without."], "structure": {"cell": {"a": 14.61, "b": 4.665, "c": 8.612, "beta": 121.38}, "sites": [["Rb", "4i", 0.4483, 0, 0.7005], ["Cd", "4i", 0.189, 0, 0.0748], ["Po", "4i", 0.1825, 0, 0.7184], ["S", "2a", 0, 0, 0]], "relaxed_in": "r²SCAN+rVV10", "starting_structure": "a guess, made by putting other elements into another crystal's structure, with its cell estimated from like compounds, by learned potentials and a fit to DFT's volumes"}, "values": {"sites": {"Rb": {"Vzz_1e21_V_per_m2": 3.91, "asymmetry": 0.24, "Vzz_axis": "at 90° to its shortest bond (to S)", "isotope": "87Rb", "quadrupole_coupling_size_MHz": 12.6, "highest_NQR_line_MHz": 6.36}, "Cd": {"Vzz_1e21_V_per_m2": -5.01, "asymmetry": 0.48}, "Po": {"Vzz_1e21_V_per_m2": -32.6, "asymmetry": 0.3}, "S": {"Vzz_1e21_V_per_m2": 13.3, "asymmetry": 0.04, "isotope": "33S", "quadrupole_coupling_size_MHz": 22.3, "highest_NQR_line_MHz": 11.2}}}, "ground_state": {"method": "r²SCAN+rVV10", "program": "dft", "energy_above_hull_meV_per_atom": 0, "magnetic_order": "none"}, "run_times": {"this_property": ["r²SCAN+rVV10 single point with electric field gradients (7 atoms, 189 k-points): 45 s on 4 vCPUs (Intel Xeon)."]}}